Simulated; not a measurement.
{"formula": "USeS", "space_group": "Pnma", "property": "phonon spectrum", "method": {"name": "harmonic phonons by finite displacements in r²SCAN", "program": "The DFT code for the forces and phonopy 4.13 for the interpolation, with our own scripts for the force constants and sums", "known_error": "Our tests against measurement had no spectrum whose electrons changed their state."}, "notes": ["Wavevectors q are in the reciprocal axes of the conventional cell.", "The vibrations are calculated without spin–orbit coupling, which can shift them with such heavy atoms.", "The remaining notes are on the crystal's structure and ground state.", "A partly filled 5f shell has several states in r²SCAN, and a calculation can end in one that is up to 0.1 eV per atom above the lowest, with another gap and another ranking of the magnetic orders.", "The ground state's moments on uranium are the spins alone, without the orbital moments that spin–orbit coupling brings. The real moments on uranium, and their order, may be quite different, or they may vanish.", "r²SCAN puts the filled 5f levels of uranium too high and the empty ones too low, which can close a gap, and then makes its magnetic order unreliable.", "r²SCAN can give a metal moments that are too large, or that the real one lacks, and can choose the wrong order."], "caution": "Some of these results are doubtful; see the notes after them.", "values": {"has_imaginary_modes": null, "highest_frequency_cm-1": null, "mean_frequency_cm-1": null, "zero_point_energy_meV_per_atom": null, "vibrational_entropy_J_per_K_mol_atoms": null, "isochoric_heat_capacity_J_per_K_mol_atoms": null}, "structure": {"cell": {"a": 7.383, "b": 4.183, "c": 8.667}, "sites": [["U", "4c", 0.2309, 0.25, 0.1245], ["Se", "4c", 0.4698, 0.25, 0.835], ["S", "4c", 0.3563, 0.25, 0.432]], "relaxed_in": "r²SCAN", "starting_structure": "a calculated one from the Materials Project"}, "ground_state": {"method": "r²SCAN", "program": "dft", "energy_above_hull_meV_per_atom": 0, "magnetic_order": "ferromagnetic", "kind_of_order_is_decided_in_this_method": false}, "notes_on_the_results": {"notes": ["The spectrum isn't settled, since shifts of the atoms by about 0.003 Å changed the energy or the moments by more than harmonic forces allow.", "So the following numbers, which the forces give all the same, don't count as values. They may be far off, and show neither that the crystal is stable nor that it would distort. They were found by frozen waves at 9 distinct wavevectors, interpolated by phonopy from a superlattice that is at least 16 Å across. The lowest mode is 221i cm⁻¹ at q = (1/2, 0, 0).", "At Γ the optical modes are at 50i, 38, 44, 49, 59, 63, 80, 86, 97, 101, 104, 109, 113, 120, 122, 128, 131, 134, 134, 143, 160, 204, 231, 234, 235, 250, 254, 264, 277, 278, 278, 303 and 335 cm⁻¹. The whole spectrum's top is 375 cm⁻¹.", "On the zone's boundary, where a wave doubles the cell, the lowest mode at each point is 221i cm⁻¹ at q = (1/2, 0, 0), 151i cm⁻¹ at q = (0, 0, 1/2), 140i cm⁻¹ at q = (1/2, 0, 1/2), 55 cm⁻¹ at q = (0, 1/2, 1/2), 56 cm⁻¹ at q = (0, 1/2, 0), 58 cm⁻¹ at q = (1/2, 1/2, 0) and 59 cm⁻¹ at q = (1/2, 1/2, 1/2).", "With every imaginary mode, which is 2.7% of all, taken as a real one of the same size, the sums over the zone give a mean frequency of 153 cm⁻¹, a zero-point energy of 28.4 meV per atom, and at 298 K an entropy of 37.5 and a heat capacity of 23.6 J/(K·mol of atoms).", "The remaining notes are on the crystal's structure and ground state.", "Learned potentials relaxed some other structures of this formula and put them higher, and DFT didn't calculate them, so one may still be lower.", "The magnetic order is undecided, since the lowest states are too close to rank with confidence.", "The gap depends on the order: in r²SCAN and on the same k-points, another state, with opposed spins and no net moment, has a gap of 0.21 eV.", "The ground state's bands, in r²SCAN, touch or overlap only slightly, and that functional can close a real gap.", "Spin–orbit coupling takes the ground state's density of states at the Fermi level from 0.02 to 0.06 per eV per atom."]}, "run_times": {"this_property": ["r²SCAN single point, 51 runs (spin-polarised): from 59 s (12 atoms, 432 k-points) to 1.7 h (24 atoms, 216 k-points) on 16 vCPUs, summing to 29 h.", "r²SCAN single point, 18 runs (48 atoms, 108 k-points, spin-polarised): 50 to 88 min each on 32 vCPUs (Intel Xeon), summing to 21 h.", "r²SCAN single point, with its SCF unconverged, 2 runs (24 atoms, 216 k-points, spin-polarised): 58 to 71 min each on 16 vCPUs (Intel Xeon).", "r²SCAN single point, with its SCF unconverged, 9 runs (48 atoms, 108 k-points, spin-polarised): 89 min to 2.4 h each on 32 vCPUs (Intel Xeon), summing to 15 h.", "phonopy, phonon spectrum and thermal properties from given force constants (12 atoms): 2 s on 4 vCPUs (Intel Xeon).", "Together these used 1666 vCPU-hours."]}}